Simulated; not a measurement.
{"formula": "KYPo2", "space_group": "R-3m", "property": "electric field gradients and quadrupole couplings", "method": {"name": "r²SCAN+rVV10", "program": "dft", "known_error": "In our tests on 74 crystals, 83 quadrupole couplings of various elements lay typically 10% from the measured ones, and within 25% four times in five, though small ones can be far off."}, "notes": ["The gradients are for atoms at rest. Vzz is the tensor's principal value of largest size. A coupling is the size of eQVzz/h, for the isotope's tabulated quadrupole moment Q (Stone, IAEA, INDC(NDS)-0833, 2021).", "Spin–orbit coupling is left out, which can move the gradients at and beside Po. In our tests it moved some heavy elements' by next to nothing, and Bi's in Bi₂Se₃ by over half.", "We haven't compared a gradient at Po with measurement, so the known error doesn't cover it.", "The remaining notes are on the crystal's structure and ground state.", "Nearly all the compounds of Po from which the hull is built are copies of like elements' compounds, so a missing competing phase is likelier than usual.", "Without spin–orbit coupling, the gap in r²SCAN+rVV10 of a compound of Pb, Bi or Po can be far wider than the real one, as it is in PbTe and Bi₂Te₃.", "With spin–orbit coupling a gap in r²SCAN+rVV10 is usually too narrow, so it needn't be nearer the real one than the gap without."], "values": {"sites": {"K": {"Vzz_1e21_V_per_m2": -0.76, "asymmetry": 0.0, "Vzz_axis": "along c", "isotope": "39K", "quadrupole_coupling_size_MHz": 1.1, "highest_NQR_line_MHz": 0.551}, "Y": {"Vzz_1e21_V_per_m2": -0.189, "asymmetry": 0.0}, "Po": {"Vzz_1e21_V_per_m2": -0.189, "asymmetry": 0.0}}}, "structure": {"cell": {"a": 4.561, "c": 24.873}, "sites": [["K", "3a", 0, 0, 0], ["Y", "3b", 0, 0, 0.5], ["Po", "6c", 0, 0, 0.2381]], "relaxed_in": "r²SCAN+rVV10", "starting_structure": "a guess, made by putting other elements into another crystal's structure, with its cell estimated from like compounds, by learned potentials and a fit to DFT's volumes"}, "ground_state": {"method": "r²SCAN+rVV10", "program": "dft", "energy_above_hull_meV_per_atom": 0, "magnetic_order": "none"}, "run_times": {"this_property": ["r²SCAN+rVV10 single point with electric field gradients (4 atoms, 256 k-points): 17 s on 4 vCPUs (Intel Xeon)."]}}